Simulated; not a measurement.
{"formula": "AlPO4", "space_group": "R-3", "property": "relaxed structure and formation energy", "method": {"name": "r²SCAN", "program": "dft", "known_error": "On oxides and halides in our tests, it missed measured formation enthalpies by 0.07 eV per atom and volumes by 1% on average. Its competing phases and elements may have used any of our builds. Put on one zero, their energies agreed within 0.13 meV per atom in nine of ten, but about one magnetic run in fifty ended in another state."}, "notes": ["A learned potential took the relaxation's first steps, and DFT finished it. No distortion of lower symmetry was looked for, except any that an order of spins or orbitals brings, so the crystal may be unstable against one.", "The hull is built from a list of measured and predicted phases of these elements, in the same method. Most of those were relaxed by a learned potential and then loosely by DFT, which in a few left the potential's cell as it was.", "A label such as O1 counts that element's sites, in the structure's order.", "The formation energy is relative to fcc Al, black P (measured enthalpies usually start from red P or else from white P, which lies higher) and O₂ molecules.", "The gap in r²SCAN is typically 20 to 30% too narrow, by our tests."], "structure": {"cell": {"a": 20.885, "c": 5.011}, "sites": [["Al", "18f", 0.0493, 0.2479, 0.3056], ["P", "18f", 0.0505, 0.8049, 0.2091], ["O", "18f", 0.0095, 0.5847, 0.9859], ["O", "18f", 0.0119, 0.2037, 0.608], ["O", "18f", 0.0209, 0.7791, 0.9282], ["O", "18f", 0.1086, 0.5559, 0.8633]], "relaxed_in": "r²SCAN", "before_relaxation": {"source": "a calculated one from the Materials Project", "space_group": "R-3", "cell": {"a": 20.852, "c": 5.004}, "sites": [["Al", "18f", 0.0493, 0.2479, 0.3051], ["P", "18f", 0.0506, 0.805, 0.2093], ["O", "18f", 0.0095, 0.5844, 0.985], ["O", "18f", 0.0115, 0.2036, 0.6069], ["O", "18f", 0.0206, 0.779, 0.9295], ["O", "18f", 0.1085, 0.5559, 0.8625]]}}, "values": {"formation_energy_eV_per_atom": -2.845, "energy_above_hull_meV_per_atom": 15, "cohesive_energy_eV_per_atom": 5.9, "band_gap_eV": 6.48, "gap_is_direct": false, "least_direct_gap_eV": 6.52, "density_g_per_cm3": 1.93, "volume_Å3_per_atom": 17.53, "magnetic_order": "none", "dimensions_of_bonding": 3, "is_polar": false, "nearest_neighbours_Å": {"P–O": 1.52, "Al–O": 1.73}, "neighbours": {"Al": "4 O (2 at 1.73 and 2 at 1.74 Å) [AlO₄ tetrahedron]", "P": "4 O (1 at 1.52 and 3 at 1.53 Å)", "O1": "1 P at 1.53 Å and 1 Al at 1.73 Å (P–O–Al 163°)", "O2": "1 P at 1.53 Å and 1 Al at 1.74 Å (P–O–Al 136°)", "O3": "1 P at 1.52 Å and 1 Al at 1.74 Å (P–O–Al 150°)", "O4": "1 P at 1.53 Å and 1 Al at 1.73 Å (P–O–Al 145°)"}, "lowest_mixture_of_other_formulas": [{"formula": "AlP3O9", "space_group": "P2_1/c", "share_of_atoms": 0.542, "formation_energy_eV_per_atom": -2.554, "structure_is_from": "the Materials Project"}, {"formula": "Al3O3(PO4)", "space_group": "R3m", "share_of_atoms": 0.458, "formation_energy_eV_per_atom": -3.046, "structure_is_by_analogy": true}], "energy_above_that_mixture_meV_per_atom": -66}, "measured": ["Measured on AlPO4 (trigonal, P3121): density 2.56 g/cm³ (single crystal, 298 K).", "Measured on AlPO4 (P3121): density 2.57 g/cm³ (printed as specific gravity).", "Measured on AlPO4 (phase not stated): density 2618 kg/m³ (single crystal).", "Measured on AlPO4 (phase not stated): formation enthalpy -1733.8 kJ/mol (single crystal, 298 K).", "Measured on AlPO4 (berlinite, P3121): formation enthalpy -1733.4 kJ/mol, or -2.9942 eV/atom (298.15 K).", "Measured on AlPO4 (phase not stated): optical gap 8.1 eV.", "Measured on AlPO4 (P3221): volume 12.88 Å³/atom (298 K, diffraction).", "Measured on AlPO4 (P3121): volume 12.86 Å³/atom (diffraction).", "Measured on AlPO4 (P3121): volume 12.89 Å³/atom (diffraction)."], "notes_on_the_results": {"notes": ["Through its 4 O, Al shares corners with 4 P. Through its 4 O, P shares corners with 4 Al.", "The crystal lies 15 meV per atom above another structure of this formula, a measured one (COD 9010367) in space group P3_121. That structure has a formation energy of −2.860 eV per atom and 12.9 Å³ per atom, and is listed with 18 atoms in its primitive cell. On its own mesh of k-points, that structure's gap is 6.5 eV in r²SCAN.", "No moments survive from a start with parallel spins.", "The band gap is indirect, from a point near k = (1, 0, 0.1) to Γ. The least direct gap lies at Γ. Here k is in the reciprocal axes of the conventional cell."]}, "run_times": {"relaxation_and_ground_state": ["The learned potential PET-MAD, first guess at the structure, which DFT may not use (36 atoms): 13 s on 4 vCPUs (AMD EPYC).", "r²SCAN single point, 2 runs (36 atoms): 10 s (20 k-points, spin-polarised) and 14 s (72 k-points) on 16 vCPUs (AMD EPYC).", "r²SCAN relaxation (36 atoms, 20 k-points, 4 steps): 10 s on 16 vCPUs (AMD EPYC).", "r²SCAN single point with band energies, 2 runs (36 atoms, 20 k-points): 9 s (bands at 10 k-points) and 12 s (bands at 23 k-points) on 16 vCPUs (AMD EPYC).", "Together these used 16 vCPU-minutes."]}}